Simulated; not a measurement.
{"series": "O in place of the As on the dangling bonds in a stack of Al₂O₃ on As-terminated GaAs(001)", "what_changes": "the site", "about": "These values are gathered from the members' own records, and the series may have further members that aren't given here. A pair of members is compared in the methods that have both. The methods disagree on it if two put it in opposite orders, each by more than any stated margin, and it's otherwise too close to tell if one is within that margin. Signs are counted likewise. A percentage is null where the mean size is within the margin. Agreement between methods doesn't show that they're right.", "quantities": [{"quantity": "the energy that passivation takes up, in eV, with atoms exchanged with their elements and the Fermi level at mid-gap in GaAs", "methods_and_checks": ["Plane-wave PAW DFT, with waves that fade out about a cutoff of 510 eV and end at 561, the one k-point (¼, ¼, ¼) and 0.01 eV of Gaussian smearing. The meta-GGA r²SCAN and the screened hybrid HSE06 each relaxed all the atoms, at a fixed lattice. The learned potential PET-MAD proposed the forms. Each defect is in its lowest held charge, and a group such as OH is whole unless a note says otherwise. A layer's band edges are calculated apart, in the same functional on a k-mesh, and lined up by the potential at its inner atoms. They are the bulk material's, and lack a thin layer's confinement, though a monolayer's are those of the lone sheet. A crystal's have r²SCAN's shift from spin–orbit coupling, which nothing else has, and a glass's lie in the tails of its bands. Against 10 measured activation energies of H₂'s reaction with dangling bonds and of the H's loss, with zero-point terms, HSE06 was 0.35 eV off on average (16% of their size). That missed our marks, but beat predicting no change between like cases. The others' mean misses were: HISS 0.36 eV (17%), r²SCAN 0.39 eV (18%). At the Si and Ge of a channel, its barriers counted from H₂ in the gas were on average 0.33 eV too low (21%), and its energies to free an H atom 0.48 eV too high (18%). Some of the measured barriers count from H₂ dissolved in the oxide, which could move that first error by 0.1 eV (6%) either way. Those are all in Si, SiGe, SiC or SiO₂, and no other material's, passivant's or step's energy was checked. r²SCAN's anharmonic X–H stretches were on average 2.6% from 12 measured ones, some of them on free surfaces. That failed our check, as it did no better between like cases than predicting no change. Against 10 measured levels of dangling bonds at Si and SiC under SiO₂, HSE06 was 0.58 eV off on average (28% of the gap). That failed our check, as it did no better between like cases than predicting no change. On Si its +1/0 levels were on average 0.31 eV too low (28%), and its 0/−1 levels 0.13 eV too high (12%). On SiC those of a C adatom over a second-layer C, which may not be the measured centre, were 2.01 eV too high (62%). Against 46 measured levels of main-group defects in bulk crystals, placed in the middle of such stacks' channels, HSE06 gave a value for 43, and was 0.13 eV off on average (7% of the gap). That missed our marks, but beat predicting no change between like cases. Against 24 measured levels of transition metals placed likewise, HSE06 was 0.18 eV off on average (13% of the gap). That passed our check. Against 9 measured levels in insulators, which are less surely assigned, HSE06 gave a value for 7, and was 0.54 eV off on average (8% of the insulator's calculated gap), mostly too low. That missed our marks, but beat predicting no change between like cases. Against 36 measured valence offsets at insulators, HSE06 was 0.73 eV off on average (36% of their size), mostly too low. That missed our marks, but beat predicting no change between like cases. HSE06's isotropic hyperfine couplings were a median of 22% from 9 measured ones. That missed our marks, but beat predicting no change between like cases. For Al₂O₃ on As-terminated GaAs(001), the HSE06 barrier for holes from GaAs into amorphous Al₂O₃, as a mean over its interfaces, is 1.01 eV (36%) over the median of 3 laboratories' measurements, which span 0.7 eV. For Al₂O₃ on As-terminated GaAs(001), the HSE06 barrier for electrons from the valence edge of GaAs into amorphous Al₂O₃, as a mean over its interfaces, is 1.87 eV (54%) under the median of 2 laboratories' measurements. On Al₂O₃ on As-terminated GaAs(001): Its faces' As was allowed to bond to the film's metal but not to O, which sets a large dipole. Eight As atoms there are threefold. In HSE06 the film's bands, and probably its defects' levels with them, lie 1.0 eV lower against the channel than on a cation-terminated (001) face, and the barrier for electrons is 0.4 eV in place of 1.4. Measured barriers are nearer the latter."], "members": [{"member": "a dangling bond on As, backed by two Ga and one Al, at H107, 1.0 Å into the GaAs from interface 2, the lower As-terminated (001) face of GaAs under Al₂O₃", "note": "At mid-gap HSE06 has the charge +1 when bare, and 0 with the passivant.", "HSE06": -1.58, "HISS": -1.66, "r²SCAN": -1.83}, {"member": "a dangling bond on As, backed by two Ga and one As, at H105, 0.8 Å into the GaAs from interface 1, the upper As-terminated (001) face of GaAs under Al₂O₃", "note": "At mid-gap HSE06 has the charge −1 when bare, and 0 with the passivant. ", "HSE06": -0.25, "HISS": -0.06, "r²SCAN": -0.29}, {"member": "a dangling bond on As, backed by two Ga and one As, at H108, 1.2 Å into the GaAs from interface 2, the lower As-terminated (001) face of GaAs under Al₂O₃", "note": "At mid-gap HSE06 has the charge −1 when bare, and −1 with the passivant. With the passivant: In HSE06's charge +2 and +1 every held start rebonded, so that the defect left the site at which it was made, or spread into the glass. A level to a charge that stayed includes that rearrangement, which needn't be undone when the carrier returns. With the passivant: In r²SCAN charge 0 lies 0.26 eV lower, by its relaxation alone, once the defect has moved to a site nearby, which isn't counted here.", "HSE06": -0.65, "HISS": -0.67, "r²SCAN": -0.9}, {"member": "a dangling bond on As, backed by two Ga, at H106, 0.7 Å into the GaAs from interface 1, the upper As-terminated (001) face of GaAs under Al₂O₃", "note": "At mid-gap HSE06 has the charge +1 when bare, and 0 with the passivant. With the passivant: In HSE06's charge +2 every held start rebonded, so that the defect left the site at which it was made, or spread into the glass. A level to a charge that stayed includes that rearrangement, which needn't be undone when the carrier returns. ", "HSE06": -1.71, "HISS": -1.81, "r²SCAN": -1.91}], "agreement": {"margin": 0.05, "all methods": {"on_each_member's_sign": {"agree": 4, "disagree": 0}, "on_each_pair's_order": {"agree": 6, "disagree": 0}}, "HISS against HSE06": {"on_each_member's_sign": {"agree": 4, "disagree": 0}, "on_each_pair's_order": {"agree": 6, "disagree": 0}, "mean_difference": -0.0025, "mean_absolute_difference_as_percent_of_the_mean_size": 9.3, "mean_absolute_difference_in_changes_between_members_as_percent_of_their_mean_size": 17.5}, "r²SCAN against HSE06": {"on_each_member's_sign": {"agree": 4, "disagree": 0}, "on_each_pair's_order": {"agree": 6, "disagree": 0}, "mean_difference": -0.185, "mean_absolute_difference_as_percent_of_the_mean_size": 17.7, "mean_absolute_difference_in_changes_between_members_as_percent_of_their_mean_size": 12.8}}}]}